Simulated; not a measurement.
{"formula": "Nb2SnC", "space_group": "P6_3/mmc", "property": "the elastic constants, and the bulk, shear and Young's moduli", "method": {"name": "small strains, starting from the crystal as relaxed in revPBE", "program": "our DFT code", "run_in": "revPBE", "as_run": ["Our DFT code strained the relaxed crystal, in revPBE."], "in_general": "The cell is strained slightly along each independent direction, its atoms are relaxed, and the elastic constants are read from the stresses, in the ground state's own method and magnetic order. The moduli are Hill's means for a dense polycrystal at 0 K. They say how a perfect crystal gives at first, and nothing of when it yields or breaks. Our DFT code, VASP or ABINIT gives the forces and stresses, and our own scripts fit the constants to them. Outside our DFT code they also relax the atoms, and they correct VASP's stress for its cutoff."}, "notes": ["Our DFT code strained the relaxed crystal, in revPBE."], "values": {"bulk_modulus_in_GPa": 155, "shear_modulus_in_GPa": 79, "Young's_modulus_in_GPa": 202}, "structure": {"cell": {"a": 3.276, "c": 13.976}, "sites": [["Nb", "4f", "1/3", "2/3", 0.5818], ["Sn", "2c", "1/3", "2/3", 0.25], ["C", "2a", 0, 0, 0]], "relaxed_in": "revPBE", "starting_structure": "a calculated one from the Materials Project"}, "notes_on_the_results": {"notes": ["Elastic constants in GPa (atoms relaxed under strains of about 2%, x along a and y in the plane of a and b): C₁₁ = 250, C₁₂ = 94.0, C₁₃ = 117, C₃₃ = 243, C₄₄ = 90.8.", "A polycrystal, by Hill's mean: bulk modulus 155 GPa, shear modulus 78.7 GPa, Young's modulus 202 GPa, Poisson's ratio 0.28."]}, "run_times": {"this_calculation": ["Our DFT code, revPBE relaxation in a fixed cell for the elastic constants, 4 runs (8 atoms, 2,205 k-points): from 8 s (3 steps) to 68 s (5 steps) on 16 vCPUs, summing to 2.0 min."]}}